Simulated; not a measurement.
{"formula": "LaY3V4O16", "space_group": "C222", "property": "Pockels effect", "method": {"name": "r²SCAN perturbation theory for χ⁽²⁾, the Raman tensors, the Born charges and the vibrations at Γ, in a clamped cell at 0 K and at low optical frequency", "program": "The DFT code, with our own scripts for combining those by Veithen, Gonze and Ghosez's formula", "known_error": "In our tests on ten bulk crystals with gaps over 1.5 eV in r²SCAN, a main entry was typically 16% from the measured one and 0.6 to 1.3 times it, but three or four times off against films of AlN and GaN, and other entries were rougher."}, "notes": ["r is in Voigt's notation, with x, y and z along a, b and c. Symmetry gives the entries that aren't listed, and all change sign in the inverted crystal.", "Each largest value is over all polarisations of the light and directions of the field. The field's sense, which isn't given, is the one that makes r positive, and its parts' signs follow that.", "A field E changes the refractive index n by −n³rE/2.", "A direction in square brackets is a lattice vector's.", "The remaining notes are on the crystal's structure and ground state.", "In our tests on thirteen oxides of pentavalent V, the gap in r²SCAN was from 13% narrower than the measured one to 30% wider, and more often wider."], "structure": {"cell": {"a": 6.353, "b": 10.169, "c": 10.232}, "sites": [["La", "2a", 0, 0, 0], ["Y", "2c", 0.5, 0, 0.5], ["Y", "4k", 0.25, 0.25, 0.2549], ["V", "2b", 0, 0.5, 0], ["V", "2d", 0, 0, 0.5], ["V", "4k", 0.25, 0.25, 0.7403], ["O", "8l", 0.0745, 0.1621, 0.831], ["O", "8l", 0.0768, 0.3428, 0.6518], ["O", "8l", 0.1656, 0.4064, 0.0931], ["O", "8l", 0.1719, 0.0914, 0.4089]], "relaxed_in": "r²SCAN", "starting_structure": "a guess, made by putting other elements into another crystal's structure, and relaxing or resizing it with learned potentials"}, "values": {"largest_r_pm_per_V": 0.29, "largest_n3r_pm_per_V": 2.07, "largest_n3r_over_the_permittivity_along_the_field_pm_per_V": 0.18, "of_the_largest_r": {"light_polarised": "along [011]", "field": "along a", "electrons_part_pm_per_V": 0.08, "ions_part_pm_per_V": 0.21, "clamped_permittivity_along_the_field": 15.5, "vibrations_that_give_most": [{"frequency_cm-1": 822, "part_pm_per_V": -0.73, "kinetic_energy": "65% on O and 35% on V"}, {"frequency_cm-1": 809, "part_pm_per_V": 0.7, "kinetic_energy": "62% on O and 38% on V"}, {"frequency_cm-1": 237, "part_pm_per_V": 0.33, "kinetic_energy": "54% on O, 20% on V and 18% on Y"}]}, "of_the_largest_n3r": {"light_polarised": "along [111]", "field": "at θ = 70° from z and φ = 23° from x", "refractive_index": 1.951, "r_pm_per_V": 0.28, "electrons_part_pm_per_V": 0.08, "ions_part_pm_per_V": 0.19, "vibrations_that_give_most": [{"frequency_cm-1": 822, "part_pm_per_V": -0.53, "kinetic_energy": "65% on O and 35% on V"}, {"frequency_cm-1": 809, "part_pm_per_V": 0.5, "kinetic_energy": "62% on O and 38% on V"}]}, "of_the_largest_n3r_over_the_permittivity": {"light_polarised": "at θ = 58° from z and φ = 38° from x", "field": "at θ = 51° from z and φ = 63° from x", "refractive_index": 2.002, "r_pm_per_V": 0.23, "electrons_part_pm_per_V": 0.08, "ions_part_pm_per_V": 0.15, "clamped_permittivity_along_the_field": 10.4, "vibrations_that_give_most": [{"frequency_cm-1": 822, "part_pm_per_V": -0.14, "kinetic_energy": "65% on O and 35% on V"}, {"frequency_cm-1": 193, "part_pm_per_V": 0.14, "kinetic_energy": "43% on Y, 33% on O and 24% on V"}]}, "r_pm_per_V": {"r41": -0.29, "r52": -0.19, "r63": -0.19}, "electrons_parts_pm_per_V": {"r41": -0.08, "r52": -0.07, "r63": -0.07}, "ions_parts_pm_per_V": {"r41": -0.21, "r52": -0.13, "r63": -0.12}, "refractive_indices_for_light_polarised": {"along a": 2.115, "along b": 1.922, "along c": 1.924}}, "ground_state": {"method": "r²SCAN", "program": "dft", "energy_above_hull_meV_per_atom": 9, "magnetic_order": "none"}, "notes_on_the_results": {"notes": ["The electrons' response keeps r²SCAN's own gap, which is about 3.4 eV on its k-mesh, though a mesh can miss the band edges. The cell is clamped, as above its acoustic resonances, so the part that a piezoelectric strain adds is left out."]}, "run_times": {"this_property": ["r²SCAN DFPT Raman tensors and χ⁽²⁾ with their ground state (24 atoms, 18 k-points, 32-point k-mesh for the density and further k-points of its own for the field's response): 47 s on 16 vCPUs (AMD EPYC).", "r²SCAN DFPT Γ-point phonons, permittivity and Born charges with their ground state (24 atoms, 32 k-points, further k-points of its own for the field's response): 44 s on 16 vCPUs (AMD EPYC).", "Together these used 24 vCPU-minutes."]}}